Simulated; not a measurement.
{"formula": "C14H20N2O", "space_group": "P-1", "property": "band gap under pressure", "method": {"name": "r²SCAN+rVV10, from cells of slightly less and more volume with the shape and atoms relaxed, at 0 K", "program": "dft", "known_error": "In our tests of r²SCAN on nine mostly stiff crystals without moments, the gap's dE/d ln V was on average 1.0 eV from the measured one and its dE/dP 7 meV per GPa, though a soft crystal's error per GPa can be many times that."}, "notes": ["Its molecules, chains or layers are only weakly bound to one another, so the modulus, and any slope per GPa, is rough.", "The remaining notes are on the crystal's structure and ground state.", "In a crystal of molecules, the gap in r²SCAN+rVV10 was typically 35 to 45% narrower than by G₀W₀ in our tests."], "caution": "Some of these results are doubtful; see the notes after them.", "values": {"gap_slope_with_pressure_meV_per_GPa": -39.4, "gap_slope_with_log_volume_eV": 0.48, "least_direct_gap_slope_with_log_volume_eV": 0.23, "hydrostatic_bulk_modulus_GPa": 12.1}, "structure": {"cell": {"a": 6.371, "b": 9.823, "c": 9.659, "alpha": 85.7, "beta": 71.44, "gamma": 80.37}, "sites": [["C", "2i", 0, 0.2009, 0.2666], ["C", "2i", 0.0143, 0.6828, 0.8472], ["C", "2i", 0.0538, 0.274, 0.3863], ["C", "2i", 0.0508, 0.4252, 0.3299], ["C", "2i", 0.092, 0.8605, 0.1684], ["C", "2i", 0.1349, 0.9475, 0.2785], ["C", "2i", 0.1543, 0.4074, 0.1644], ["C", "2i", 0.1952, 0.5167, 0.6554], ["C", "2i", 0.2375, 0.5879, 0.7807], ["C", "2i", 0.283, 0.2008, 0.3844], ["C", "2i", 0.3255, 0.7883, 0.0846], ["C", "2i", 0.3549, 0.8732, 0.3049], ["C", "2i", 0.4355, 0.7487, 0.2044], ["C", "2i", 0.4895, 0.0159, 0.7347], ["H", "2i", -0.0146, 0.7844, 0.2274], ["H", "2i", 0.0095, 0.2785, 0.0451], ["H", "2i", -0.0056, 0.9606, 0.3807], ["H", "2i", 0.0061, 0.9237, 0.099], ["H", "2i", 0.0614, 0.7327, 0.503], ["H", "2i", 0.1331, 0.485, 0.3818], ["H", "2i", 0.1567, 0.8419, 0.6938], ["H", "2i", 0.1424, 0.5057, 0.1042], ["H", "2i", 0.2196, 0.4043, 0.6675], ["H", "2i", 0.2717, 0.5118, 0.8622], ["H", "2i", 0.3082, 0.5414, 0.5483], ["H", "2i", 0.3278, 0.3561, 0.131], ["H", "2i", 0.3226, 0.7003, 0.023], ["H", "2i", 0.3303, 0.8427, 0.419], ["H", "2i", 0.3786, 0.6452, 0.7405], ["H", "2i", 0.3729, 0.029, 0.8455], ["H", "2i", 0.3777, 0.6559, 0.2643], ["H", "2i", 0.3818, 0.2731, 0.8379], ["H", "2i", 0.4177, 0.861, 0.0069], ["H", "2i", 0.3977, 0.0138, 0.6572], ["O", "2i", 0.3909, 0.221, 0.4639], ["N", "2i", 0.1866, 0.0858, 0.2145], ["N", "2i", 0.3576, 0.1113, 0.272]], "relaxed_in": "r²SCAN+rVV10", "starting_structure": "a measured one from the Crystallography Open Database"}, "ground_state": {"method": "r²SCAN+rVV10", "program": "dft", "energy_above_hull_meV_per_atom": 148, "band_gap_eV": 4.11, "magnetic_order": "none"}, "notes_on_the_results": {"notes": ["With 2% less and more volume (steps of 0.02 in ln V), and the shape and atoms relaxed, the pressure changes by +0.26 and −0.22 GPa, which is a bulk modulus of 12.1 GPa. Each 1% of volume changes a by 0.42%, b by 0.27% and c by 0.34%, and the angles too.", "The r²SCAN+rVV10 gap changes by −10 meV when squeezed and by +9 meV when stretched, so dE/d ln V is 0.48 eV and dE/dP is −39.4 meV per GPa.", "The least direct gap changes by −5 meV when squeezed and by +4 meV when stretched, so its dE/d ln V is 0.23 eV and its dE/dP is −19.2 meV per GPa.", "A slope of under 1 eV in the volume is within the method's error, so even its sign is unsure.", "The remaining notes are on the crystal's structure and ground state.", "Its volume ends 6% smaller than in the measured structure from which it began. The calculation leaves out thermal and zero-point expansion."]}, "run_times": {"this_property": ["r²SCAN+rVV10 relaxation in a fixed cell, 11 runs (74 atoms, 84 k-points): from 45 s (6 steps) to 3.1 min (8 steps) on 16 vCPUs, summing to 21 min.", "r²SCAN+rVV10 single point with band energies, 3 runs (74 atoms): from 22 s (18 k-points, bands at 37 k-points) to 36 s (24 k-points, bands at 80 k-points) on 16 vCPUs (Intel Xeon), summing to 82 s.", "Together these used 5.9 vCPU-hours."]}}